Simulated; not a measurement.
{"title": "Co-reactant's ligand exchange, on θ-TaN(0001), with a full layer of NH in the places of the next N: first Ta(NtBu)(NEtMe)₃ binds at N–H and loses NEtMe as HNEtMe; and in this step NH₃ replaces the grafted group's NEtMe with NH₂, releasing HNEtMe", "sort": "co-reactant's ligand exchange", "process": "Steps of this sort occur in a co-reactant's half-cycle of atomic layer deposition. These molecules and this surface are one of many combinations that were calculated for comparison, and need not be a working process.", "equation": "N–Ta(NtBu)(NEtMe)₂* + NH₃ → N–Ta(NtBu)(NH₂)(NEtMe)* + HNEtMe", "notation": "A star marks what is bound to the surface. The atoms before a grafted atom count the surface's hydrogens that its ligands have taken, and it may be bonded to more. NtBu is tert-butylimido and NEtMe is ethylmethylamido.", "surface": "θ-TaN(0001), with a full layer of NH in the places of the next N, carrying the product of N–H* + Ta(NtBu)(NEtMe)₃ → N–Ta(NtBu)(NEtMe)₂* + HNEtMe. Its Ta atom is bonded to one N of the face's own", "molecules": ["Ta(NtBu)(NEtMe)₃, (tert-butylimido)tris(ethylmethylamido)tantalum (TBTEMT)", "NH₃, ammonia", "HNEtMe, ethylmethylamine"], "series": [{"series": "on several surfaces: first Ta(NtBu)(NEtMe)₃ binds at X–H and loses NEtMe as HNEtMe; and in this step NH₃ replaces the grafted group's NEtMe with NH₂, releasing HNEtMe", "what_changes": "the surface", "here": "θ-TaN(0001), with a full layer of NH in the places of the next N"}, {"series": "on θ-TaN(0001), with a full layer of NH in the places of the next N: first Ta(NtBu)L₃ binds at N–H and loses L as HL; and in this step NH₃ replaces the grafted group's L with NH₂, releasing HL", "what_changes": "the ligand L", "here": "NEtMe"}], "method": {"slab": "The slab was cut from the bulk crystal, with 7 atomic layers, and Ta outermost on both sides. The lowest 3 are held at the bulk's places. The cell has r²SCAN+rVV10's own lattice constants. θ-TaN has the structure of WC, and isn't the usual hexagonal phase, ε. Barrier films are mostly cubic or amorphous. The full, ordered layer is an idealised ending. For this record DFT relaxed all but the 36 held atoms of the slab's 146 (Ta₄₉C₁₀H₃₆N₅₁), in a periodic cell of 10.15 by 10.15 Å at 120° (0.89 nm²) that is 30 Å high.", "dft": "Plane-wave PAW DFT in our DFT code, with a cutoff of 510 eV (around which the plane waves fade out), a 3×3 mesh of k-points shifted from Γ by 0.5 and 0.5 of a step, Gaussian smearing of 0.2 eV and a dipole correction. Each gas is one molecule in a box, at the same cutoff. Structures were converged on r²SCAN+rVV10's own forces, to 0.03 eV/Å unless a doubt says otherwise, by our optimiser, in which a learned potential only chooses the next point. Each energy is then a single point with a search for lower electronic states, magnetic ones included. The values in rev-vdW-DF2 and RPBE are such single points on r²SCAN+rVV10's structures, and not those methods' own minima or saddles. RPBE has no dispersion term, so can put a state that dispersion binds, as it does a large adsorbed molecule, far too high.", "search": "Paths were searched with the potential PET-MAD (PET-MAD-S 1.6, learned from r²SCAN without spin), with D3(BJ) added. From 6 choices of reacting atoms it relaxed 309 poses with the bonds half made, tried to climb from 48 of them to saddles, and drove the bonds from 30 other starts, and found 57 paths, repeats included. The choices were of these sorts: at the grafted Ta, with the molecule's hydrogen going straight to the NEtMe; at the grafted Ta, with the molecule's proton passed on by an NH bonded to three Ta. A second learned potential made 155 further searches for saddles and relaxed 200 poses of the adsorbed gas. 2 of the lowest paths were then tried in DFT. A path, or another reaction altogether, may exist.", "zero_point_terms": "They are harmonic, from the vibrations of 16 atoms at and around the reacting bonds, with all the others held. Each is for r²SCAN+rVV10's own states, and needn't suit a method whose value is between others. None is given for a value whose free molecule isn't wholly among those atoms."}, "known_errors": ["This sort of step missed our check against measurements. Against 4 measured apparent activation energies, of silanes with silica's OH and of water with Al–CH₃, with zero-point terms added, r²SCAN+rVV10 was off by 0.27 eV on average (31% of their mean size), and too low in 2. On the same structures the error was 0.26 eV (30%) in HSE06-D3(BJ), 0.28 eV (33%) in rev-vdW-DF2, 0.48 eV (56%) in RPBE. Of 5 differences over 0.3 eV between those cases, r²SCAN+rVV10 had the right sign in 3, and was off by 0.45 eV (55%) on average. One reference was measured in supercritical CO₂, and one is our slope through two measured rates. No barrier of a metal precursor, or on a nitride, was checked. As a rough test of energies, one molecule's ligand exchanges in r²SCAN+rVV10 released this share of a whole cycle's measured heat, which includes the film's condensation: 72% for Al₂O₃.", "In 97 random steps of this kind, searched with one potential, a second search with twice the tries found a path more than 0.1 eV lower, or one with no barrier, in 16, where barriers averaged 0.9 eV. Three slower ones hadn't ended, and neither search can find a mechanism that wasn't among its routes.", "On our structures, mostly of non-metals, VASP's single points repeated 133 of r²SCAN+rVV10's barriers to 0.008 eV on average (1% of their mean size), and 159 reaction energies to 0.012 eV (1%). A finer k-mesh moved such values by under 0.01 eV on average (under 1%), and by 0.17 eV at most.", "Energies are electronic ones, extrapolated to no smearing, with no zero-point, thermal or entropy terms and no spin–orbit coupling. They hold for this slab and coverage, and the slab's size wasn't varied for this case."], "doubts": ["Some of these results are doubtful; see the notes after them."], "reacting_bonds": {"where_the_product's_search_began": "at the grafted Ta, with the molecule's proton passed on by an NH bonded to three Ta", "bonds_to_form": ["Ta108–N147", "H148–N102", "H103–N125"], "bonds_to_break": ["N147–H148", "N102–H103"], "bonds_free_to_break_or_stay": ["Ta108–N125"]}, "outcome": "No path for this step was found, so the barrier is unknown. One search ended thus: “The search hadn't ended after 18 DFT calculations.” The product is the lowest that a separate search with the potential found, relaxed by DFT.", "values": [{"quantity": "barrier", "definition": "No path was found.", "eV": null}, {"quantity": "adsorption energy", "definition": "The energy of the adsorbed complex less that of the reactants apart. It's negative where the gas binds, before it reacts. Only places near the reacting sites were searched.", "eV": {"r²SCAN+rVV10": -0.39, "rev-vdW-DF2": -0.31, "RPBE": 0.17}, "agreement": "The slab's 2 methods with dispersion agree on the sign, and span 0.08 eV, or 21% of r²SCAN+rVV10's value. RPBE, without dispersion, has the opposite sign to r²SCAN+rVV10.", "zero_point_term_to_add_eV": {"r²SCAN+rVV10": 0.05}}, {"quantity": "reaction energy"}], "notes": ["In rev-vdW-DF2 the atoms' moments differ much from r²SCAN+rVV10's in the surface before the step, the adsorbed complex and the surface after the step.", "In RPBE the atoms' moments differ much from r²SCAN+rVV10's in the surface before the step, the adsorbed complex and the surface after the step."], "states": {"about": "All of these are r²SCAN+rVV10's, unless a key names another method. An atom's number is its place in the cell, and a bonded neighbour is any atom within about 1.3 times the sum of the covalent radii, which at a saddle can be a mere contact. Energies count from the surface before the step, with any arriving gas far away. Stiff vibrations are the harmonic ones above 1300 cm⁻¹, of the atoms around the reacting bonds alone. Atoms' moments are Hirshfeld's. Where a molecule has no bound empty level, its LUMO is a state of its box. A d band's centre is taken from 10 eV below the Fermi level to 5 eV above. The dipole is the whole cell's, and is positive where its positive end is on top.", "in_order": [{"state": "the surface before the step", "is": "a minimum", "lengths_Å": {"H103–N125": 2.98, "N102–H103": 1.01, "Ta108–N125": 2.02}, "stiff_vibrations_per_cm": [3536], "bonded_neighbours_Å": {"N102": "H103 1.01, Ta83 2.10, Ta82 2.10, Ta73 2.11", "H103": "N102 1.01", "Ta108": "N113 1.79, N85 2.00, N137 2.01, N125 2.02", "N125": "C126 1.45, C124 1.46, Ta108 2.02"}, "bader_charges_e": {"N102": -1.45, "H103": 0.34, "Ta108": 2.53, "N125": -1.25}, "moments_muB": {"cell": 0.42, "N102": -0.02, "H103": 0.0, "Ta108": 0.0, "N125": 0.0}, "work_function_eV": 3.1, "d_band_centres_from_the_fermi_level_eV": {"Ta108": 0.51}, "dipole_e_Å": 1.05}, {"state": "the arriving gas", "is": "a molecule of NH₃", "lengths_Å": {"N147–H148": 1.01}, "stiff_vibrations_per_cm": [1669, 1671, 3472, 3592, 3593], "bonded_neighbours_Å": {"N147": "H149 1.01, H148 1.01, H150 1.01", "H148": "N147 1.01"}, "bader_charges_e": {"N147": -1.05, "H148": 0.35}, "homo_lumo_gap_eV": {"r²SCAN+rVV10": 6.23}}, {"state": "the adsorbed complex", "is": "a minimum off the path, the lowest that was found with the gas whole, which may lie at another site", "energy_eV": -0.39, "lengths_Å": {"N147–H148": 1.01, "N147–H95": 2.17, "H148–H144": 2.16}, "stiff_vibrations_per_cm": [1649, 1655, 3456, 3544, 3574, 3579], "bonded_neighbours_Å": {"H95": "N94 1.02", "H144": "C138 1.10", "N147": "H148 1.01, H150 1.01, H149 1.01", "H148": "N147 1.01"}, "bader_charges_e": {"H95": 0.42, "H144": -0.04, "N147": -1.07, "H148": 0.36, "sum over the atoms from the gas": 0.01}, "moments_muB": {"cell": -0.09, "H95": 0.0, "H144": 0.0, "N147": 0.0, "H148": 0.0}, "work_function_eV": 2.79, "dipole_e_Å": 1.2}, {"state": "the surface after the step", "is": "a minimum", "lengths_Å": {"Ta108–N147": 2.04, "H148–N102": 1.02, "N147–H148": 2.47}, "stiff_vibrations_per_cm": [1528, 3473, 3526, 3618], "bonded_neighbours_Å": {"N102": "H148 1.02, Ta73 2.12, Ta83 2.13, Ta82 2.16, Ta108 2.56", "Ta108": "N113 1.79, N147 2.04, N137 2.05, N85 2.10, N104 2.44, N102 2.56", "N147": "H150 1.01, H149 1.01, Ta108 2.04", "H148": "N102 1.02"}, "bader_charges_e": {"N102": -1.51, "Ta108": 2.6, "N147": -1.28, "H148": 0.37}, "moments_muB": {"cell": -0.09, "N102": -0.02, "Ta108": -0.01, "N147": 0.0, "H148": 0.0}, "work_function_eV": 3.68, "cell's_moment_by_method_muB": {"r²SCAN+rVV10": 0.1, "rev-vdW-DF2": 0.0, "RPBE": 0.0}, "dipole_e_Å": 0.77, "other_bonds_since_the_reactants": "N102–Ta108 and N104–Ta108 formed"}, {"state": "the leaving gas", "is": "a molecule of C₃H₉N", "lengths_Å": {"H103–N125": 1.01}, "stiff_vibrations_per_cm": [1473, 3493], "bonded_neighbours_Å": {"H103": "N125 1.01", "N125": "H103 1.01, C126 1.45, C124 1.45"}, "bader_charges_e": {"H103": 0.33, "N125": -1.03}, "homo_lumo_gap_eV": {"r²SCAN+rVV10": 5.15}}]}, "structures": {"about": "Positions in Å of the reacting groups and the atoms that hold them, with the vacuum along +z. The slab is periodic in its plane, so two bonded atoms may be printed a cell apart. The minima and saddles are r²SCAN+rVV10's.", "the surface before the step": "Ta73 7.61 4.40 14.66; Ta82 5.08 2.91 14.63; Ta83 5.09 5.88 14.63; N85 8.47 5.85 15.93; N102 5.88 4.40 15.88; H103 5.65 4.42 16.87; N104 5.90 7.34 15.85; Ta108 8.27 5.73 17.92; N113 9.60 6.63 18.71; C123 5.57 5.59 20.72; C124 5.52 5.79 19.21; N125 6.60 6.60 18.67; C126 6.49 7.99 19.07; H127 5.47 6.54 21.25; H128 6.53 5.14 21.00; H129 4.77 4.94 21.05; H130 4.55 6.24 18.93; H131 5.53 4.80 18.74; H132 6.76 8.16 20.12; H133 5.46 8.34 18.94; H134 7.13 8.62 18.45; N137 8.41 3.96 18.86", "the surface after the step": "Ta73 7.62 4.41 14.63; Ta82 5.06 2.93 14.63; Ta83 5.07 5.85 14.66; N85 8.44 5.86 15.87; N102 5.96 4.40 15.94; N104 5.95 7.31 15.94; Ta108 7.19 5.95 17.55; N113 7.89 7.27 18.56; N137 8.00 4.33 18.50; N147 5.37 5.80 18.47; H148 5.74 3.98 16.84; H149 4.57 5.26 18.17; H150 5.19 6.17 19.39"}, "notes_on_the_results": {"doubts": ["In the adsorbed complex the molecule comes within 2.4 Å of its periodic image, so the values are those of a crowded layer.", "The program warned of the electronic state or energy of the surface before the step (unconfirmed state).", "The program warned of the electronic state or energy of the adsorbed complex (unconfirmed state).", "The program warned of the electronic state or energy of the surface after the step (changed order, changed spin, unconfirmed state)."]}, "run_times": ["search for the lowest product with the learned potential PET-MAD and D3(BJ), 2 runs (150 to 159 atoms): 735 to 922 s each on 16 vCPUs (AMD EPYC).", "first guesses at the step's saddles with the learned potential PET-MAD and D3(BJ), 3 runs (150 to 159 atoms): 551 to 768 s each on 16 vCPUs (AMD EPYC, Intel Xeon).", "relaxations with a learned potential, and not DFT, 4 runs (137 to 150 atoms): 35 to 81 s each on one shared H100.", "checks of the proposed structures with the learned potential PET-MAD and D3(BJ), 4 runs (150 to 159 atoms): 75 to 529 s each on 8 vCPUs (AMD EPYC, Intel Xeon).", "r²SCAN+rVV10 relaxation in our DFT code, with the learned potential PET-MAD choosing the steps (108 atoms): 159 s on 16 vCPUs (AMD EPYC).", "r²SCAN+rVV10 single point in our DFT code, with a search for lower electronic states (108 atoms): 7,406 s on 16 vCPUs (AMD EPYC).", "r²SCAN+rVV10 relaxation of a molecule in our DFT code, with the learned potential PET-MAD choosing the steps (51 atoms): 103 s on 16 vCPUs (Intel Xeon).", "r²SCAN+rVV10 single point of a molecule in our DFT code, with a search for lower electronic states (51 atoms): 213 s on 16 vCPUs (Intel Xeon).", "r²SCAN+rVV10 relaxation in our DFT code, with the learned potential PET-MAD choosing the steps, 18 runs (137 to 150 atoms): 2,007 to 13,339 s each on 32 vCPUs (AMD EPYC, Intel Xeon).", "r²SCAN+rVV10 single point in our DFT code, with a search for lower electronic states, 18 runs (137 to 150 atoms): 2,834 to 7,860 s each on 32 vCPUs (AMD EPYC, AMD EPYC 9755, Intel Xeon, Intel Xeon 6975P-C).", "search for the step's paths with the learned potential PET-MAD and D3(BJ), 2 runs (150 atoms): 5,560 to 11,513 s each on 16 vCPUs (AMD EPYC, Intel Xeon).", "searches for saddles and their ends with a learned potential, and not DFT, 6 runs (150 atoms): 29 to 593 s each on one shared H100.", "turning groups about their bonds, with no energies, 2 runs: 5 to 6 s each on 4 vCPUs (AMD EPYC).", "r²SCAN+rVV10 relaxation of a molecule in our DFT code, with the learned potential PET-MAD choosing the steps, 3 runs (4 to 13 atoms): 14 to 32 s each on 8 vCPUs (AMD EPYC, Intel Xeon).", "r²SCAN+rVV10 single point of a molecule in our DFT code, with a search for lower electronic states, 3 runs (4 to 13 atoms): 14 to 82 s each on 8 vCPUs (AMD EPYC, Intel Xeon).", "r²SCAN+rVV10 search for saddles and their ends in our DFT code, with the learned potential PET-MAD choosing the steps, 2 runs (150 atoms): 54,375 to 55,998 s each on 32 vCPUs (Intel Xeon).", "rev-vdW-DF2 single point of a molecule in our DFT code, with a search for lower electronic states, 2 runs (4 to 13 atoms): 11 to 18 s each on 8 vCPUs (AMD EPYC).", "RPBE single point of a molecule in our DFT code, with a search for lower electronic states, 2 runs (4 to 13 atoms): 7 to 10 s each on 8 vCPUs (AMD EPYC).", "rev-vdW-DF2 single point in our DFT code, with a search for lower electronic states, 4 runs (137 to 150 atoms): 314 to 824 s each on 32 vCPUs (AMD EPYC, AMD EPYC 9755, Intel Xeon).", "RPBE single point in our DFT code, with a search for lower electronic states, 4 runs (137 to 150 atoms): 599 to 927 s each on 32 vCPUs (AMD EPYC 9755, Intel Xeon, Intel Xeon 6975P-C).", "r²SCAN+rVV10 force constants by finite differences in our DFT code, 4 runs (137 to 150 atoms): 7,169 to 15,752 s each on 32 vCPUs (AMD EPYC 9755, Intel Xeon, Intel Xeon 6975P-C).", "r²SCAN+rVV10 force constants by finite differences in our DFT code, 2 runs (4 to 13 atoms): 47 to 72 s each on 8 vCPUs (AMD EPYC)."]}